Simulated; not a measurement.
{"formula": "TaTe2", "space_group": "C2/m", "property": "surface energy and work function", "of": {"face": "(2 0 -1)", "termination": "Te, with Te at 0.10 Å and Te at 0.58 Å beneath it as cut"}, "method": {"name": "r²SCAN+rVV10 on a slab", "program": "dft", "known_error": "In our r²SCAN tests, work functions were 0.2 eV too low on average and up to 0.7 (37 faces of 16 crystals), and five elements' mean surface energies within 21% of measurement; compounds' are untested."}, "notes": ["The surface stress is rough: in our test on one face of a metal, it went from 0.8 to 1.9 N/m with the mesh and the thickness.", "Layers, chains or molecules can stay where the learned potential left them, with forces under the limit, so the outer atoms' moves are unsure.", "The cut breaks no bond between nearest neighbours.", "The slab is bare and stoichiometric. A learned potential (PET-OMat) chose its cut and starting positions, from which r²SCAN+rVV10 relaxed it. A reconstruction may have been missed, and no other thickness was tried.", "The values leave out spin–orbit coupling."], "structure": {"cell": {"a": 14.864, "b": 3.664, "c": 9.485, "beta": 111.48}, "sites": [["Ta", "2a", 0, 0, 0], ["Ta", "4i", 0.3612, 0, 0.71], ["Te", "4i", 0.0056, 0, 0.3061], ["Te", "4i", 0.2951, 0, 0.3807], ["Te", "4i", 0.3523, 0, 0.9854]], "relaxed_in": "r²SCAN+rVV10", "starting_structure": "a measured one from the Crystallography Open Database", "slab": {"atoms": 18, "thickness_A": 13.6, "surface_cell": {"a": 3.66, "b": 9.85, "gamma": 79.3}}}, "values": {"surface_energy_J_per_m2": 0.22, "cleavage_energy_meV_per_A2": 27.1, "work_function_eV": 4.93, "tensile_surface_stress_averaged_over_directions_N_per_m": 0.5, "outer_atoms_move_out_from_slab_middle_A": {"Te": -0.01}}, "ground_state": {"method": "r²SCAN+rVV10", "program": "dft", "energy_above_hull_meV_per_atom": 0, "magnetic_order": "none"}, "run_times": {"this_property": ["The learned potential PET-OMat, first guess at the structure, which DFT may not use (9 atoms): 10 s on 4 vCPUs (AMD EPYC).", "The learned potential PET-OMat, screening and relaxations of candidate slabs, 2 runs (at most 112 atoms): 37 s (1 face) and 1.8 min (14 faces) on 16 vCPUs (AMD EPYC).", "r²SCAN+rVV10 relaxation in a fixed cell, 2 runs (cell with vacuum): 4.3 min (18 atoms, 40 k-points, 6 steps) and 15 min (27 atoms, 30 k-points, 7 steps) on 16 vCPUs.", "r²SCAN+rVV10 single point, 4 runs: from 64 s (9 atoms, 900 k-points) to 3.1 min (27 atoms, 60 k-points, cell with vacuum) on 16 vCPUs, summing to 6.5 min.", "Together these used 7.5 vCPU-hours.", "These runs were for 2 cuts of its faces together."]}}